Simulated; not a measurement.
{"formula": "ErMgSn", "space_group": "I4/mmm", "property": "relaxed structure and formation energy", "method": {"name": "r²SCAN", "program": "our DFT code", "known_error": "On compounds of trivalent lanthanides with 4f in the core in our tests, it missed measured volumes by 1.5% and five formation enthalpies by 0.1 eV per atom on average. Its competing phases and elements may have used one too. Put on one zero, their energies agreed within 0.13 meV per atom in nine of ten, but about one magnetic run in fifty ended in another state."}, "notes": ["A learned potential took the relaxation's first steps, and DFT finished it. No distortion of lower symmetry was looked for, except any that an order of spins or orbitals brings, so the crystal may be unstable against one.", "The values with spin–orbit coupling rest on a further run, with no atom moved. All the others leave it out. The coupling's change in the states at the Fermi level is from a coarse mesh of k-points, which in our tests left it up to 0.06 per eV per atom off.", "The hull is built from a list of measured and predicted phases of these elements, in the same method. Most of those were relaxed by a learned potential and then loosely by DFT, which in a few left the potential's cell as it was.", "The states at the Fermi level are averaged over about 0.1 eV.", "Er is calculated as trivalent, with its 4f electrons held in the core, so their moment and levels are left out. Its PAW file is pslibrary's, regenerated with an added f projector that was set by agreement with VASP.", "Its values with spin–orbit coupling are our DFT code's without it, plus the changes that VASP finds in r²SCAN, since our DFT code can't add it with our PAW files that hold 4f electrons in the core."], "caution": "Some of these results are doubtful; see the notes after them.", "values": {"formation_energy_eV_per_atom": -0.631, "energy_above_hull_meV_per_atom": 0, "band_gap_eV": 0.0, "states_at_fermi_level_per_eV_per_atom": 0.31, "unenhanced_sommerfeld_coefficient_mJ_per_K2_per_mol_of_atoms": 0.73, "density_g_per_cm3": 6.9, "volume_Å3_per_atom": 24.89, "magnetic_order_without_4f_moments": "none", "formation_energy_with_spin_orbit_eV_per_atom": -0.631, "band_gap_with_spin_orbit_eV": 0.0, "states_at_fermi_level_with_spin_orbit_per_eV_per_atom": 0.31, "dimensions_of_bonding": 3, "is_polar": false, "nearest_neighbours_Å": {"Mg–Sn": 3.07, "Er–Sn": 3.1}, "neighbours": {"Er": "5 Sn (1 at 3.10 and 4 at 3.11 Å) and 4 Mg at 3.41 Å", "Mg": "4 Sn at 3.07 Å, 4 Mg at 3.08 Å and 4 Er at 3.41 Å", "Sn": "4 Mg at 3.07 Å and 5 Er (1 at 3.10 and 4 at 3.11 Å)"}, "lowest_mixture_of_other_formulas": [{"formula": "Er2MgSn2", "space_group": "P4/mbm", "share_of_atoms": 0.556, "formation_energy_eV_per_atom": -0.675, "structure_is_by_analogy": true}, {"formula": "ErMg2Sn", "space_group": "P4/mmm", "share_of_atoms": 0.444, "formation_energy_eV_per_atom": -0.438, "structure_is_from": "Alexandria"}], "energy_above_that_mixture_meV_per_atom": -61}, "structure": {"cell": {"a": 4.354, "c": 15.756}, "sites": [["Er", "4e", 0, 0, 0.1666], ["Mg", "4c", 0, 0.5, 0], ["Sn", "4e", 0, 0, 0.363]], "relaxed_in": "r²SCAN", "before_relaxation": {"source": "a calculated one from the Materials Project", "space_group": "I4/mmm", "cell": {"a": 4.352, "c": 15.773}, "sites": [["Er", "4e", 0, 0, 0.1677], ["Mg", "4c", 0, 0.5, 0], ["Sn", "4e", 0, 0, 0.3632]]}}, "measured": ["The measured magnetic order is antiferromagnetic, in an incommensurate, modulated pattern, by neutron diffraction, on a powder (Lemoine et al., Journal of Magnetism and Magnetic Materials, 2011). The calculation holds the 4f electrons of Er in the core, and so leaves out their moments.", "A real order can be non-collinear, or repeat over a longer distance than any of the few arrangements that are calculated."], "notes_on_the_results": {"notes": ["The formation energy is relative to hcp Er (with weak ferromagnetic 5d moments in r²SCAN; another order or stacking of that metal may lie slightly lower), hcp Mg and grey Sn.", "Learned potentials relaxed some other structures of this formula and put them higher, and DFT didn't calculate them, so one may still be lower. The nearest are in space groups Pnma and P6_3/mmc, and are estimated to lie about 35 and 115 meV per atom higher.", "The relaxed crystal is itself among the listed phases, one from the Materials Project, and the Materials Project or the COD lists a sample in its space group.", "Formation energies here have false steps from one lanthanide to the next. The energy above the hull mostly cancels these steps. r²SCAN puts grey tin, the reference for Sn, about 0.1 eV per atom too far below white tin, the metal (against the real difference in Mehl et al., arXiv:2010.07168). So a metal's formation energy can be about 0.1 eV too high for each Sn atom, as our fit to measured intermetallics also finds, with a wide scatter. That changes its energy above the hull only where elemental Sn is a competing phase. These calculations overstate the lanthanides' contraction. In our r²SCAN tests against measured cells, insulators' volumes were typically 2% too large with Pr or Nd and 1 to 2% too small with Dy to Tm, against 0.5% too large with Y, La or Lu.", "No lower state came from starting with parallel spins.", "In r²SCAN the crystal came out without moments, but a metal with much Er can have a lower state with weak 5d moments, as the element has. Its formation energy, and any height above the hull, would then be slightly too high."]}, "run_times": {"relaxation_and_ground_state": ["The learned potential PET-OMat, first guess at the structure, which DFT may not use (6 atoms): 8 s on 4 vCPUs (AMD EPYC).", "Our DFT code, r²SCAN single point, 5 runs (6 atoms): from 7 s (64 k-points, spin-polarised) to 11 s (576 k-points) on 4 vCPUs (AMD EPYC), summing to 44 s.", "Our DFT code, r²SCAN relaxation (6 atoms, 243 k-points, 5 steps): 12 s on 4 vCPUs (AMD EPYC).", "Our DFT code, r²SCAN single point with band energies (6 atoms, 400 k-points, bands at 172 k-points): 18 s on 4 vCPUs (AMD EPYC)."]}}